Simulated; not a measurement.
{"formula": "Ba12Cl5F19", "space_group": "P-62m", "property": "elastic stiffness", "method": {"name": "r²SCAN, from the stresses under strains of about 1% with the atoms relaxed, at 0 K", "program": "dft", "known_error": "In our tests of r²SCAN on semiconductors and insulators without moments, the bulk modulus was typically 6% from the measured one (167 crystals), and the shear modulus 4%, mostly too high (57)."}, "notes": ["The constants are the independent ones, in Voigt's notation, with x along a and y in the plane of a and b.", "The first three moduli are a polycrystal's, as Hill's means of Reuss's and Voigt's bounds, and they give the sound speeds and the Debye temperature. The hydrostatic bulk modulus is a single crystal's, in the limit of zero pressure. The minimum conductivity is Cahill's estimate of what vibrations alone would carry in the same solid fully disordered, at high temperature, and isn't the crystal's.", "An elastically stable crystal can still have unstable vibrations.", "The remaining notes are on the crystal's structure and ground state.", "The gap of a halide in r²SCAN is typically 25 to 35% too narrow, by our tests."], "values": {"bulk_modulus_GPa": 55.7, "shear_modulus_GPa": 21.9, "young_modulus_GPa": 58.2, "poisson_ratio": 0.33, "elastically_stable": true, "elastic_constants_GPa": {"C11": 89.6, "C12": 45.0, "C13": 38.0, "C33": 81.9, "C44": 20.5}, "density_g_per_cm3": 4.96, "hydrostatic_bulk_modulus_GPa": 55.5, "bulk_modulus_bounds_GPa": [55.5, 55.9], "shear_modulus_bounds_GPa": [21.9, 22.0], "universal_anisotropy_index": 0.03, "bulk_over_shear_modulus": 2.54, "young_moduli_along_x_y_z_GPa": [61.6, 61.6, 60.4], "linear_compressibilities_along_x_y_z_per_TPa": [5.4, 5.4, 7.2], "longitudinal_sound_speed_km_per_s": 4.14, "transverse_sound_speed_km_per_s": 2.1, "mean_sound_speed_km_per_s": 2.36, "debye_temperature_K": 257, "minimum_lattice_thermal_conductivity_W_per_m_K": 0.62}, "structure": {"cell": {"a": 14.08, "c": 4.266}, "sites": [["Ba", "3f", 0.178, 0, 0], ["Ba", "3f", 0.6267, 0, 0], ["Ba", "6k", 0.1662, 0.4755, 0.5], ["Cl", "2c", "1/3", "2/3", 0], ["Cl", "3g", 0.8113, 0, 0.5], ["F", "1a", 0, 0, 0], ["F", "3f", 0.4386, 0, 0], ["F", "3g", 0.2797, 0, 0.5], ["F", "6j", 0.1823, 0.3759, 0], ["F", "6k", 0.1256, 0.6382, 0.5]], "relaxed_in": "r²SCAN", "starting_structure": "a calculated one from the Materials Project"}, "ground_state": {"method": "r²SCAN", "program": "dft", "energy_above_hull_meV_per_atom": 5, "magnetic_order": "none"}, "run_times": {"this_property": ["r²SCAN relaxation in a fixed cell for the elastic constants, 5 runs (36 atoms, 28 k-points): from 10 s (1 step) to 69 s (4 steps) on 16 vCPUs, summing to 2.9 min."]}}